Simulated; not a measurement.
{"series": "The residual resistivity of Re2Al (C11b) with defects, about 6 for each 100 of all the crystal's sites", "what_changes": "the defect", "about": "These values are gathered from the members' own records, and the series may have further members that aren't given here. A pair of members is compared in the methods that have both. The methods disagree on it if two put it in opposite orders, each by more than any stated margin, and it's otherwise too close to tell if one is within that margin. Signs are counted likewise. A percentage is null where the mean size is within the margin. Agreement between methods doesn't show that they're right.", "quantities": [{"quantity": "the residual resistivity, in µΩ·cm", "methods_and_checks": ["The Kubo–Greenwood formula on plane-wave DFT in VASP, with our own extrapolation from an added scattering rate η to none, in three random supercells of about 200 sites, with their atoms at rest after relaxations by a learned potential and then PBEsol. The cells' scatter leaves a value unsure by several per cent or more, in all the methods alike, so close members' order is unsure. We didn't calculate whether a crystal would hold so much disorder. We compared about 680 of our results with about 3 defects for each 100 sites, in PBEsol, with the dilute limit by another method and program, which they needn't match exactly. In hosts with ample carriers, about 530 defects with no spin gave a median of 0.99 times that limit, with four fifths between 0.78 and 1.22 times, and all between 0.3 and 2.5. Another 70 weak scatterers, whose limit is under 5 µΩ·cm, gave 0.8 to 2.3 times, and 34 that were run with spin 0.2 to 1.9. In semimetals and other hosts with few carriers, 46 gave 0.1 to 3.3 times. That leaves out the cases that we call unresolved and ten whose guests lay in another place, and no larger amount was compared. The functionals share these errors, so their spread is no bound on them. This method narrowly passed its lab check on crystals. r²SCAN (or PBEsol, for three with moments) was off by a factor of 1.32 on average, where our limit for passing is 1.35, against the measured residual resistivities of 21 crystals with 2 to 26% of vacancies or solutes. It gave 0.6 to 1.3 times the measured value, but 3.5 times for one nitride whose perfect crystal is unstable. It put in the right order all ten pairs that differ only in amount, and whose measured values differ by over 20%. None had interstitials or exchanged atoms, and none was of NiAl, TiN, Ru, Mo, Rh or Ir."], "members": [{"member": "Al on sites of Re", "r²SCAN": 180.0, "PBEsol": 175.0, "LDA": 172.0}, {"member": "Re on sites of Al", "r²SCAN": 128.0, "PBEsol": 126.0, "LDA": 124.0}, {"member": "vacancies on sites of Al", "note": "A cell changed its shape by 4%, which a film's surroundings might not allow.", "r²SCAN": 54.6, "PBEsol": 52.4, "LDA": 50.5}, {"member": "vacancies on sites of Re", "r²SCAN": 143.0, "PBEsol": 144.0, "LDA": 145.0}], "agreement": {"margin": 2.0, "all methods": {"on_each_member's_sign": {"agree": 4, "disagree": 0}, "on_each_pair's_order": {"agree": 6, "disagree": 0}}, "PBEsol against r²SCAN": {"on_each_member's_sign": {"agree": 4, "disagree": 0}, "on_each_pair's_order": {"agree": 6, "disagree": 0}, "mean_difference": -2.05, "mean_absolute_difference_as_percent_of_the_mean_size": 2.0, "mean_absolute_difference_in_changes_between_members_as_percent_of_their_mean_size": 4.7}, "LDA against r²SCAN": {"on_each_member's_sign": {"agree": 4, "disagree": 0}, "on_each_pair's_order": {"agree": 6, "disagree": 0}, "mean_difference": -3.53, "mean_absolute_difference_as_percent_of_the_mean_size": 3.6, "mean_absolute_difference_in_changes_between_members_as_percent_of_their_mean_size": 7.7}}}]}